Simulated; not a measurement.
{"property": "hyperfine couplings of a paramagnetic defect, as ESR and ENDOR would see them", "host": "β-Ga₂O₃", "formula": "Ga2O3", "defect": "Rh on a site of Ga", "symbol": "Rh_Ga", "charge": 1, "spin_S": "1/2", "lies_on": "site 2 of Ga's 2 kinds (6 O at a mean 2.00 Å in the crystal)", "method": "Every coupling is calculated by DFT, and not measured, in the plane-wave PAW program VASP 6.6.1 (a patched build), with the tensors as in Szász, Hornos, Marsman and Gali (Phys. Rev. B 88, 075202). Each is under its method's name: the screened hybrid HSE06; DD-PBE0, an unscreened hybrid with a share of 1/ε∞ = 0.265 of exact exchange (with ε∞ from r²SCAN in our DFT code); the meta-GGA r²SCAN; or the GGA PBEsol. With less exact exchange a trapped carrier tends to spread further. The cell has 170 sites, on r²SCAN's lattice from our DFT code, with the Γ point alone, a cutoff of 405 eV and the PAW files Ga_d_GW, O and Rh_sv_GW. The starting structure and the spin came from an earlier search over sites, shapes and spins, in r²SCAN and HSE06 in our DFT code. HSE06 relaxed it at that spin, aiming at forces under 0.05 eV/Å. Each method was then made self-consistent at that one structure and spin, from HSE06's orbitals. The contact term includes VASP's perturbative term for the core's polarisation at O and Rh, which VASP finds with a GGA's potential in every method. It leaves out the frozen core's polarisation at Ga. The calculation is scalar-relativistic, with no spin–orbit coupling, and so has no g shift and no orbital term. It has no vibrations either. Nuclear spins, moments and abundances are from EasySpin's table, after Stone (IAEA INDC(NDS)-0658 and 0650).", "lab_check": "For transition-metal guests' own nuclei, the method missed its check against 28 measured couplings: HSE06's median error in a coupling's size was 39%, with 8 within 30%. DD-PBE0's was 39%, r²SCAN's 51% and PBEsol's 48%. Even the 16 d³ and d⁵ ions of V to Fe, which have little orbital moment, were all too small in size in HSE06, by 30 to 57%. The 5 d⁷ and d⁸ ions of Co, Ni and Cu, whose orbital term is left out, were all too large, by 15 to 216%. For nuclei other than transition-metal guests' own, the method passed its check against 73 measured couplings of 45 centres: HSE06's median error in a coupling's size was 7%, with 65 within 30%. DD-PBE0's was 7%, r²SCAN's 10% and PBEsol's 19%. HSE06's median error in 16 measured quadrupole couplings' sizes was 8%, and 58 of 71 centres had the point group of their source's model. Signs weren't checked, and many of the measured values were read from abstracts or from others' tables. Another 8 measured centres have no finished calculation.", "known_error": "In tests in HSE06 on a few centres, the largest coupling of the atom with the most spin changed by up to 7% in a cell twice as large (5 centres, in SiC, AlN, Si₃N₄ and HfO₂), by up to 3% with a higher cutoff and finer grids (9 centres), and by under 1% when relaxed further (10). In the first two of those tests, weaker couplings changed by up to 11% and 6%. All of those were at the Γ point. For five more centres in smaller cells of InGaZnO₄, In₂O₃ and ZnO, three of them at a mean-value point, the higher cutoff and finer grids changed none by over 4%. In narrower gaps the spin reaches further, and the errors are larger: for Se⁺ in Si, in PBEsol, 512 sites on a mesh changed the nearest Si's coupling by about 20%, and a weaker one by over a factor of two. Each PAW file was tested on a few small radicals or free ions, against all-electron X2C in PySCF in the same functional, with the coupling's operator by our own code. Each isotope below has VASP's error in a for the worst test with s-like spin, and for the worst with pure p or d spin, whose a comes from polarisation alone, where there was such a test. Those errors are percentages of the all-electron HSE06 value, and a positive one lies on the side away from zero. With p or d spin, much of r²SCAN's and PBEsol's difference from HSE06 in a is this error in the core's treatment, so b and the atoms' spins compare the functionals more fairly. The field gradients weren't tested in that way. Quadrupole couplings of B, Zn, Ga, Ge and In may be somewhat off. Searching 47 defects again, with three times the random moves, found a state that was over 0.1 eV lower at 5 of their 154 stable charges (3%), all in oxides.", "definitions": "Couplings are for H = S·A·I, with the state's whole spin S, and include the sign of the isotope's magnetic moment. The isotropic part a is the contact term. The axial part b is half of the dipolar principal value of largest size, so an axial tensor has a + 2b along its axis and a − b across it. At g = 2, 28.0 MHz splits a line by 1 mT. Vzz is the electric field gradient's principal value of largest size, and η is |Vxx − Vyy|/|Vzz|. In the methods other than HSE06, b and Vzz are from the principal values whose axes lie nearest to HSE06's. An atom's spin is the net spin, in electrons, of all the space that is nearer to it than to any other atom, so a vacancy's is shared among its neighbours. The parts by angular momentum are those within its PAW sphere, which misses much of a diffuse orbital and can take in some of a neighbour's. Places are in Å from the defect's middle. They and the axes are in the Cartesian frame of the primitive cell below. A small v is a vacancy.", "notes": ["Spin lies in the d shell of Rh. Except in high-spin d⁵ and octahedral d³, the missing orbital term can change its couplings by up to a factor of three, or even their sign."], "structure_in_HSE06": {"in_words": "One Rh lies on a 6-fold site of Ga, with 6 O at 1.93 to 2.03 Å.", "atoms_as_element_x_y_z_spin": ["Rh 0.00 0.00 0.00 0.70", "O -1.88 0.00 -0.40 0.15", "O 0.34 -1.51 -1.21 0.04", "O 0.34 1.52 -1.22 0.04", "O 1.89 0.00 0.60 0.02", "O -0.15 1.52 1.33 0.00", "O -0.15 -1.52 1.33 0.00"]}, "spin_on_all_atoms_by_element": {"HSE06": {"Ga": 0.0, "O": 0.29, "Rh": 0.7}, "DD-PBE0": {"Ga": 0.0, "O": 0.28, "Rh": 0.71}, "r²SCAN": {"Ga": 0.0, "O": 0.37, "Rh": 0.63}, "PBEsol": {"Ga": 0.01, "O": 0.43, "Rh": 0.56}}, "isotopes": {"¹⁰³Rh": {"I": "1/2", "γ/2π_MHz/T": -1.348, "natural_abundance_percent": 100.0, "tests_on_radicals": {"with pure d spin": {"all_electron_a_in_HSE06_MHz": 95.3, "VASP's_error_percent": {"HSE06": 2, "r²SCAN": 7, "PBEsol": 1}}}}, "¹⁷O": {"I": "5/2", "γ/2π_MHz/T": -5.774, "Q_barn": -0.0256, "natural_abundance_percent": 0.038, "tests_on_radicals": {"with s-like spin": {"all_electron_a_in_HSE06_MHz": -275, "VASP's_error_percent": {"HSE06": 3, "r²SCAN": 15, "PBEsol": 6}}, "with pure p spin": {"all_electron_a_in_HSE06_MHz": -58.8, "VASP's_error_percent": {"HSE06": 5, "r²SCAN": 69, "PBEsol": 19}}, "VASP's_error_in_b_in_HSE06_percent": 2}}, "⁶⁹Ga": {"I": "3/2", "γ/2π_MHz/T": 10.248, "Q_barn": 0.171, "natural_abundance_percent": 60.108, "tests_on_radicals": {"with s-like spin": {"all_electron_a_in_HSE06_MHz": 1783, "VASP's_error_percent": {"HSE06": -1, "r²SCAN": -3, "PBEsol": 0}}, "with pure p spin": {"all_electron_a_in_HSE06_MHz": -310, "VASP's_error_percent": {"HSE06": 22, "r²SCAN": 31, "PBEsol": 5}}, "VASP's_error_in_b_in_HSE06_percent": -2}}}, "about_the_shells": "No symmetry was imposed on the runs. The approximate point group has those of the crystal's operations that keep the nearby atoms within 0.07 Å (0.2 Å in a flexible network, if its bonds match), and the main spins and their couplings within 15%, in HSE06 or on a mesh if one was run. Spins and tensors are averaged over it, since the supercell and its k-point often have less symmetry than the defect. Where they split like nuclei by more than that, the group found is too low. A shell is the nuclei of one element that lie about as far from the defect's middle and whose principal values match within about 5% of the largest, by symmetry or by chance. Its values are their mean, and its place, neighbours and axis are those of one of them. Only the defect's own atoms, those with the most spin and the most strongly coupled are given, and none that lies nearly as close to the defect's image in the next cell. The values are for one frozen structure, whose spin can be gathered on fewer atoms than ESR finds. A real centre that hops or tunnels between like distortions shows their average, and one on another of the host's sites may differ.", "approximate_point_group": "Cs", "shells": [{"nucleus": "¹⁰³Rh", "count": 1, "role": "the defect's own and the one with the most spin in HSE06", "place_Å": "0.00 0.00 0.00", "neighbours": "6 O at 1.93 to 2.03 Å", "spin_on_each_atom": {"HSE06": 0.703, "DD-PBE0": 0.712, "r²SCAN": 0.63, "PBEsol": 0.561}, "spin_in_its_sphere_in_HSE06": {"s": 0.003, "p": 0.002, "d": 0.69}, "isotropic_a_MHz": {"HSE06": 39.1, "DD-PBE0": 41.6, "r²SCAN": 39.1, "PBEsol": 22.3}, "core's_part_of_a_in_HSE06_MHz": 14.3, "axial_b_MHz": {"HSE06": 22.6, "DD-PBE0": 22.8, "r²SCAN": 18.8, "PBEsol": 19.4}, "principal_values_in_HSE06_MHz": [84.3, 22.7, 10.3], "axis_of_b_in_HSE06": "0.00 1.00 0.00"}, {"nucleus": "¹⁷O", "count": 1, "place_Å": "-1.88 0.00 -0.40", "from_the_nearest_atom_with_the_most_spin_Å": 1.93, "neighbours": "2 Ga at 1.88 Å and 1 Rh at 1.93 Å", "spin_on_each_atom": {"HSE06": 0.153, "DD-PBE0": 0.151, "r²SCAN": 0.165, "PBEsol": 0.173}, "spin_in_its_sphere_in_HSE06": {"s": 0.003, "p": 0.129}, "isotropic_a_MHz": {"HSE06": -18.3, "DD-PBE0": -18.5, "r²SCAN": -25.8, "PBEsol": -11.5}, "core's_part_of_a_in_HSE06_MHz": 22.1, "axial_b_MHz": {"HSE06": -26.6, "DD-PBE0": -26.3, "r²SCAN": -27.4, "PBEsol": -27.6}, "principal_values_in_HSE06_MHz": [-71.5, 8.4, 8.23], "axis_of_b_in_HSE06": "-0.11 0.00 0.99", "quadrupole_coupling_eQVzz/h_MHz": {"HSE06": 4.58, "DD-PBE0": 4.61, "r²SCAN": 4.33, "PBEsol": 4.29}, "η_in_HSE06": 0.86}, {"nucleus": "¹⁷O", "count": 2, "place_Å": "0.34 -1.51 -1.21", "from_the_nearest_atom_with_the_most_spin_Å": 1.97, "neighbours": "2 Ga at 1.86 to 1.98 Å and 1 Rh at 1.97 Å", "spin_on_each_atom": {"HSE06": 0.038, "DD-PBE0": 0.036, "r²SCAN": 0.052, "PBEsol": 0.062}, "spin_in_its_sphere_in_HSE06": {"s": 0.001, "p": 0.03}, "isotropic_a_MHz": {"HSE06": -5.99, "DD-PBE0": -5.96, "r²SCAN": -9.02, "PBEsol": -5.06}, "core's_part_of_a_in_HSE06_MHz": 5.23, "axial_b_MHz": {"HSE06": -8.26, "DD-PBE0": -8.09, "r²SCAN": -9.55, "PBEsol": -10.3}, "principal_values_in_HSE06_MHz": [-22.5, 3.73, 0.83], "axis_of_b_in_HSE06": "0.98 0.20 0.10", "quadrupole_coupling_eQVzz/h_MHz": {"HSE06": 6.04, "DD-PBE0": 6.06, "r²SCAN": 5.63, "PBEsol": 5.48}, "η_in_HSE06": 0.77}, {"nucleus": "⁶⁹Ga", "count": 1, "place_Å": "3.27 0.00 -0.71", "from_the_nearest_atom_with_the_most_spin_Å": 3.34, "neighbours": "4 O at 1.82 to 1.90 Å", "spin_on_each_atom": {"HSE06": 0.004, "DD-PBE0": 0.004, "r²SCAN": 0.004, "PBEsol": 0.004}, "spin_in_its_sphere_in_HSE06": {"s": 0.001, "p": 0.003, "d": 0.001}, "isotropic_a_MHz": {"HSE06": 16.1, "DD-PBE0": 16.2, "r²SCAN": 19.3, "PBEsol": 22.1}, "axial_b_MHz": {"HSE06": 2.74, "DD-PBE0": 2.72, "r²SCAN": 2.84, "PBEsol": 2.84}, "principal_values_in_HSE06_MHz": [21.6, 13.5, 13.2], "axis_of_b_in_HSE06": "0.81 0.00 -0.59", "quadrupole_coupling_eQVzz/h_MHz": {"HSE06": 21.1, "DD-PBE0": 21.1, "r²SCAN": 20.1, "PBEsol": 19.8}, "η_in_HSE06": 0.17}, {"nucleus": "⁶⁹Ga", "count": 2, "place_Å": "-2.90 -1.55 -0.68", "from_the_nearest_atom_with_the_most_spin_Å": 3.36, "neighbours": "4 O at 1.82 to 1.88 Å", "spin_on_each_atom": {"HSE06": -0.001, "DD-PBE0": -0.001, "r²SCAN": -0.001, "PBEsol": 0.0}, "spin_in_its_sphere_in_HSE06": {"s": -0.001, "p": -0.002, "d": 0.001}, "isotropic_a_MHz": {"HSE06": -18.0, "DD-PBE0": -17.7, "r²SCAN": -23.1, "PBEsol": -19.2}, "axial_b_MHz": {"HSE06": -0.43, "DD-PBE0": -0.43, "r²SCAN": -0.49, "PBEsol": -0.62}, "principal_values_in_HSE06_MHz": [-18.9, -17.9, -17.3], "axis_of_b_in_HSE06": "-0.38 0.92 0.12", "quadrupole_coupling_eQVzz/h_MHz": {"HSE06": 22.1, "DD-PBE0": 22.2, "r²SCAN": 21.4, "PBEsol": 21.3}, "η_in_HSE06": 0.95}, {"nucleus": "⁶⁹Ga", "count": 2, "place_Å": "1.77 1.55 2.06", "from_the_nearest_atom_with_the_most_spin_Å": 3.12, "neighbours": "6 O at 1.92 to 2.13 Å", "spin_on_each_atom": {"HSE06": 0.001, "DD-PBE0": 0.001, "r²SCAN": 0.001, "PBEsol": 0.002}, "spin_in_its_sphere_in_HSE06": {"s": 0.001, "p": 0.001}, "isotropic_a_MHz": {"HSE06": 12.0, "DD-PBE0": 12.1, "r²SCAN": 13.5, "PBEsol": 17.8}, "axial_b_MHz": {"HSE06": 1.1, "DD-PBE0": 1.1, "r²SCAN": 1.1, "PBEsol": 1.12}, "principal_values_in_HSE06_MHz": [14.2, 11.1, 10.8], "axis_of_b_in_HSE06": "0.61 0.45 0.65", "quadrupole_coupling_eQVzz/h_MHz": {"HSE06": 10.9, "DD-PBE0": 10.9, "r²SCAN": 10.4, "PBEsol": 10.2}, "η_in_HSE06": 0.62}, {"nucleus": "¹⁷O", "count": 1, "place_Å": "1.89 0.00 0.60", "from_the_nearest_atom_with_the_most_spin_Å": 1.98, "neighbours": "3 Ga at 1.90 to 2.13 Å and 1 Rh at 1.98 Å", "spin_on_each_atom": {"HSE06": 0.022, "DD-PBE0": 0.021, "r²SCAN": 0.024, "PBEsol": 0.025}, "spin_in_its_sphere_in_HSE06": {"p": 0.012}, "isotropic_a_MHz": {"HSE06": -1.27, "DD-PBE0": -1.26, "r²SCAN": -3.68, "PBEsol": -1.28}, "core's_part_of_a_in_HSE06_MHz": 2.07, "axial_b_MHz": {"HSE06": -5.39, "DD-PBE0": -5.38, "r²SCAN": -5.19, "PBEsol": -4.68}, "principal_values_in_HSE06_MHz": [-12.1, 5.83, 2.42], "axis_of_b_in_HSE06": "-0.58 0.00 0.82", "quadrupole_coupling_eQVzz/h_MHz": {"HSE06": 3.6, "DD-PBE0": 3.59, "r²SCAN": 3.43, "PBEsol": 3.35}, "η_in_HSE06": 0.91}, {"nucleus": "⁶⁹Ga", "count": 2, "place_Å": "0.02 -3.08 -0.06", "from_the_nearest_atom_with_the_most_spin_Å": 3.08, "neighbours": "6 O at 1.92 to 2.10 Å", "spin_on_each_atom": {"HSE06": -0.001, "DD-PBE0": -0.001, "r²SCAN": -0.001, "PBEsol": -0.001}, "isotropic_a_MHz": {"HSE06": -7.94, "DD-PBE0": -7.65, "r²SCAN": -12.4, "PBEsol": -11.2}, "axial_b_MHz": {"HSE06": 0.45, "DD-PBE0": 0.45, "r²SCAN": 0.41, "PBEsol": 0.4}, "principal_values_in_HSE06_MHz": [-8.45, -8.33, -7.05], "axis_of_b_in_HSE06": "-0.09 1.00 -0.03", "quadrupole_coupling_eQVzz/h_MHz": {"HSE06": 12.5, "DD-PBE0": 12.6, "r²SCAN": 12.1, "PBEsol": 12.1}, "η_in_HSE06": 0.09}], "agreement_between_methods": {"about": "Each is against HSE06. The overlap is 1 − Σ|s − s′|/Σ(|s| + |s′|) over all atoms, and is 1 where their spins are the same. The counts and the mean are over the shells above that have a principal value of 5 MHz or more in HSE06, and the mean is of the changes' sizes, in the principal value whose axis lies nearest to that of HSE06's largest. DD-PBE0 has nearly HSE06's share of exact exchange in this host, so their agreement is little test.", "DD-PBE0": {"overlap_of_the_atoms'_spins": 0.99, "shells_with_the_same_sign_of_a": "8 of 8", "same_strongest_shell": true, "mean_change_in_the_largest_principal_value_percent": 2}, "r²SCAN": {"overlap_of_the_atoms'_spins": 0.93, "shells_with_the_same_sign_of_a": "8 of 8", "same_strongest_shell": false, "mean_change_in_the_largest_principal_value_percent": 21}, "PBEsol": {"overlap_of_the_atoms'_spins": 0.86, "shells_with_the_same_sign_of_a": "8 of 8", "same_strongest_shell": false, "mean_change_in_the_largest_principal_value_percent": 22}}, "host_crystal": {"space_group": "C2/m", "primitive_cell_Å": ["0.0000 3.0398 0.0000", "-1.3888 0.0000 5.6410", "6.1283 -1.5199 0.0022"], "supercell_matrix": [[-2, -2, -1], [-4, 1, 0], [1, -1, -2]], "nearest_image_Å": 12.6}, "run_times": ["a rough start in PBEsol or PBEsol+U, an HSE06 relaxation, and the couplings in HSE06 and then in the three other methods, in VASP (170 atoms): 10,161 s on 32 vCPUs (Intel Xeon)."]}